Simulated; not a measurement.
{"formula": "V2PtN", "space_group": "P6_3/mmc", "property": "relaxed structure and formation energy", "method": {"name": "r²SCAN", "program": "dft", "known_error": "On magnetic metals in our tests, it missed measured formation enthalpies by 0.08 eV per atom and volumes by 2% on average. Its competing phases and elements may have used any of our builds. Put on one zero, their energies agreed within 0.13 meV per atom in nine of ten, but about one magnetic run in fifty ended in another state."}, "notes": ["A learned potential took the relaxation's first steps, and DFT finished it. No distortion of lower symmetry was looked for, except any that an order of spins or orbitals brings, so the crystal may be unstable against one.", "The values with spin–orbit coupling rest on a further run, with no atom moved and the spins started along c. All the others leave it out.", "The hull is built from a list of measured and predicted phases of these elements, in the same method. Most of those were relaxed by a learned potential and then loosely by DFT, which in a few left the potential's cell as it was.", "In our tests the cohesive energies of 22 transition metals missed by 0.4 eV per atom on average, and a compound carries its elements' errors in proportion.", "The states at the Fermi level are averaged over about 0.1 eV.", "The formation energy is relative to bcc V, fcc Pt and N₂ molecules.", "Our list of phases has no other structure of this formula, so none was compared."], "caution": "Some of these results are doubtful; see the notes after them.", "values": {"formation_energy_eV_per_atom": -0.945, "energy_above_hull_meV_per_atom": 71, "cohesive_energy_eV_per_atom": 5.9, "band_gap_eV": 0.0, "states_at_fermi_level_per_eV_per_atom": 0.64, "unenhanced_sommerfeld_coefficient_mJ_per_K2_per_mol_of_atoms": 1.51, "density_g_per_cm3": 11.14, "volume_Å3_per_atom": 11.59, "magnetic_order": "antiferromagnetic", "kind_of_order_is_decided_in_this_method": false, "net_moment_μB_per_formula_unit": 0.0, "formation_energy_with_spin_orbit_eV_per_atom": -0.944, "band_gap_with_spin_orbit_eV": 0.0, "states_at_fermi_level_with_spin_orbit_per_eV_per_atom": 0.63, "dimensions_of_bonding": 3, "is_polar": false, "nearest_neighbours_Å": {"V–N": 1.98, "V–Pt": 2.72}, "neighbours": {"V": "3 N at 1.98 Å, 9 V (3 at 2.71 and 6 at 2.88 Å) and 3 Pt at 2.72 Å", "Pt": "6 V at 2.72 Å and 6 Pt at 2.88 Å [anticuboctahedron]", "N": "6 V at 1.98 Å [NV₆ octahedron, angles 86 to 94°]"}, "lowest_mixture_of_other_formulas": [{"formula": "VN", "space_group": "P-6m2", "share_of_atoms": 0.5, "formation_energy_eV_per_atom": -1.355, "structure_is_from": "the Materials Project"}, {"formula": "VPt", "space_group": "Pmma", "share_of_atoms": 0.5, "formation_energy_eV_per_atom": -0.678, "structure_is_from": "the Materials Project"}], "energy_above_that_mixture_meV_per_atom": 71}, "structure": {"cell": {"a": 2.883, "c": 12.875}, "sites": [["V", "4f", "1/3", "2/3", 0.583], ["Pt", "2c", "1/3", "2/3", 0.25], ["N", "2a", 0, 0, 0]], "relaxed_in": "r²SCAN", "before_relaxation": {"source": "a calculated one, made by putting other elements into a structure from the Materials Project or the Crystallography Open Database and relaxing it with the learned potential PET-OMat", "space_group": "P6_3/mmc", "cell": {"a": 2.898, "c": 12.94}, "sites": [["V", "4f", "1/3", "2/3", 0.5828], ["Pt", "2c", "1/3", "2/3", 0.25], ["N", "2a", 0, 0, 0]]}}, "notes_on_the_results": {"notes": ["Through its 3 N, V shares edges with 3 V, and corners with 9 V (V–N–V 94 to 180°). That count leaves out Pt.", "The magnetic order is undecided, since the lowest states are too close to rank with confidence. DFT often gives a metal weak moments that the real one lacks, so this one's may not be real."]}, "run_times": {"relaxation_and_ground_state": ["r²SCAN single point, 2 runs (8 atoms): 4 s (128 k-points, spin-polarised) and 7 s (1,156 k-points) on 4 vCPUs.", "r²SCAN relaxation, 2 runs (8 atoms, 507 k-points, spin-polarised): 14 s (6 steps) and 18 s (7 steps) on 4 vCPUs (Intel Xeon 6975P-C).", "r²SCAN single point, 8 runs (8 atoms): from 8 s (588 k-points, light settings) to 33 s (1,156 k-points, spin-polarised) on 4 vCPUs (AMD EPYC), summing to 2.2 min.", "r²SCAN single point, 4 runs (16 atoms, 294 k-points, spin-polarised, light settings): 15 to 26 s each on 16 vCPUs (AMD EPYC), summing to 81 s.", "r²SCAN relaxation, 3 runs (8 atoms, 507 k-points, spin-polarised): from 9 s to 14 s (both of those: 6 steps) on 16 vCPUs (AMD EPYC), summing to 33 s.", "r²SCAN single point with band energies (8 atoms, 1,156 k-points, bands at 192 k-points, spin-polarised): 19 s on 16 vCPUs (AMD EPYC).", "r²SCAN single point with density of states (8 atoms, 300 k-points, 2,400-point k-mesh for the density of states, spin-polarised): 13 s on 16 vCPUs (AMD EPYC).", "r²SCAN+SOC single point with density of states (8 atoms, 300 k-points, 2,400-point k-mesh for the density of states): 25 s on 16 vCPUs (AMD EPYC).", "Together these used 57 vCPU-minutes."]}}